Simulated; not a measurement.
{"formula": "VCrRhPt", "space_group": "I-4m2", "property": "magnetocrystalline anisotropy and orbital moments", "method": {"name": "r²SCAN with spin–orbit coupling, in the projected form, by second variation, summed by tetrahedra", "program": "dft", "known_error": "On 20 ferromagnetic metals in our tests, given their measured structures and orders, it had the measured easy direction for 16 and the anisotropy constant within a factor of two for 10, but another order can reverse its sign. r²SCAN has no unique form for spins that can tilt. On 60 random magnets with small cells, in the DFT code but with smearing, older PAW data and coarser k-meshes, the spin–orbit part in its multicollinear form, which we trust less, differed from the projected form's by a median of 21%, and had the other sign for 6. In the projected form, second variation came within 10% of self-consistent runs for 56 of the 58 of those that had both."}, "notes": ["In the calculated order, spins are opposed in all of the Cr–V pairs at 2.73 Å and in none at 3.74 Å. The real crystal's pattern can be another.", "With so heavy an element, second variation can be a third off a self-consistent result.", "The anisotropy is for 0 K, and includes the dipolar energy. We haven't tested the orbital moments against measurements.", "The remaining notes are on the crystal's structure and ground state.", "r²SCAN puts the magnetic metals Cr, Fe and Co too low in energy beside many of their compounds, so one that has been made can seem unstable, most of all where that element is among its competing phases.", "r²SCAN can give a metal moments that are too large, or that the real one lacks, and can choose the wrong order."], "values": {"anisotropy_constant_MJ_per_m3": -1.44, "anisotropy_energy_meV_per_magnetic_atom": -0.25, "easy_plane_at_right_angles_to": "c", "direction_is_clear_of_the_k_point_error": true, "orbital_moments_μB": {"spins along c": {"V": -0.005, "Cr": 0.003}, "spins along a": {"V": -0.006, "Cr": 0.012}}}, "structure": {"cell": {"a": 3.856, "c": 7.487}, "sites": [["V", "2a", 0, 0, 0], ["Cr", "2b", 0, 0, 0.5], ["Rh", "2c", 0, 0.5, 0.25], ["Pt", "2d", 0, 0.5, 0.75]], "relaxed_in": "r²SCAN", "starting_structure": "a calculated one from the Alexandria database"}, "ground_state": {"method": "r²SCAN", "program": "dft", "energy_above_hull_meV_per_atom": 37, "magnetic_order": "antiferromagnetic"}, "notes_on_the_results": {"notes": ["Spin–orbit coupling is added to the collinear state by second variation. In r²SCAN the spin moments within atomic spheres are V ±1.24, Cr ±2.81 μB. The magnetic atoms are taken to be those of V and Cr.", "The spins lie in the plane at right angles to c. Along c they cost 0.249 meV per magnetic atom more, so K = −1.44 MJ/m³, to within about 0.15 from the k-points and how they are summed.", "In meV per magnetic atom, the energy along a less that along c is made of −0.319 from spin–orbit coupling in second variation with smearing, +0.051 from removing the smearing and +0.018 from the dipolar fields between the atoms (without a sample's shape). Half the change in each element's spin–orbit energy is V +0.063, Cr +0.036, Rh −0.043, Pt −0.395. That splits what two elements cause together equally between them, and would add up to the first part if second order were exact.", "Orbital moments are means over a site's atoms, projected on orthogonalised (Löwdin) atomic orbitals, in second variation, and positive where parallel to the atom's spin.", "The dipolar part is summed over the spin density of the run without spin–orbit coupling. It leaves out each atom's field on itself, taking an atom to be all the points that lie nearest to it. With touching spheres as the atoms, it would be +0.019 meV per magnetic atom, in place of +0.018.", "In its projected form, r²SCAN sees the spin density only along the direction that is being tested, so a tilt of the spins away from that direction has no exchange field.", "The finest k-mesh has 11,664 points. The directions' energies are summed on it by tetrahedra, which have no smearing but converge more slowly with the k-mesh. The density, the spin and orbital moments and the elements' shares have a Gaussian smearing of 0.1 eV. The PAW data and the cutoff, of 627 eV, are the defaults of the DFT code."]}, "run_times": {"this_property": ["r²SCAN single point (8 atoms, 432 k-points, spin-polarised): 46 s on 4 vCPUs (Intel Xeon).", "NumPy and SciPy, dipolar sum over the spin density: 6 s on 4 vCPUs (Intel Xeon).", "r²SCAN single point with force-theorem magnetic anisotropy, continued from the converged state, 2 runs (8 atoms, 432 k-points, spin-polarised): 5.7 min (3,456-point k-mesh for the non-self-consistent bands) and 13 min (11,664-point k-mesh for the non-self-consistent bands) on 4 vCPUs (Intel Xeon).", "Together these used 79 vCPU-minutes."]}}